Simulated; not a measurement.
{"formula": "Rb3U2Ge2O11", "space_group": "P2_1/c", "property": "electric field gradients and quadrupole couplings", "method": {"name": "r²SCAN+U (U = 1 eV on uranium)", "program": "dft", "known_error": "In our tests on 74 crystals, none a known magnet or with a U, 83 quadrupole couplings lay typically 10% from the measured ones, but small ones can be far off, and in four salts with nearly degenerate d orbitals Fe's Mössbauer splittings were mostly 1.6 to 3 times too large."}, "notes": ["The gradients are for atoms at rest. Vzz is the tensor's principal value of largest size. A coupling is the size of eQVzz/h, for the isotope's tabulated quadrupole moment Q (Stone, IAEA, INDC(NDS)-0833, 2021). A site's number counts its element's sites in the structure's order.", "Spin–orbit coupling is left out, which can move the gradients at and beside U. In our tests it moved some heavy elements' by next to nothing, and Bi's in Bi₂Se₃ by over half.", "The gradients are those of the magnetic state, whose order, uneven filling of the orbitals or slight distortion can give a site a gradient or an asymmetry that the structure's symmetry forbids. Where it makes a site's atoms differ, the largest is given. An NQR line leaves out the hyperfine field of that order, which would split it.", "The remaining notes are on the crystal's structure and ground state.", "The ground state's moments on uranium are the spins alone, without the orbital moments that spin–orbit coupling brings. The real moments on uranium, and their order, may be quite different, or they may vanish.", "In our tests on UO₂, CeO₂ and CeF₃, the gap in r²SCAN+U was about 1 to 3 eV too narrow (against the measured gaps in Chen and Kaltsoyannis, J. Phys. Chem. C 126, 11426, 2022; Lukens et al., Chemical Science, 2023; and Itoh et al., Journal of Luminescence, 2009).", "With spin–orbit coupling a gap in r²SCAN+U is usually too narrow, so it needn't be nearer the real one than the gap without.", "r²SCAN+U can choose the wrong magnetic order, or give one to a crystal that really has none."], "caution": "Some of these results are doubtful; see the notes after them.", "structure": {"cell": {"a": 6.991, "b": 12.24, "c": 15.765, "beta": 105.32}, "sites": [["Rb", "4e", 0.006, 0.1501, 0.5886], ["Rb", "4e", 0.0475, 0.6605, 0.1615], ["Rb", "4e", 0.4884, 0.1729, 0.0747], ["U", "2a", 0, 0, 0], ["U", "2d", 0.5, 0, 0.5], ["U", "4e", 0.3464, 0.5571, 0.7439], ["Ge", "4e", 0.2019, 0.0722, 0.8243], ["Ge", "4e", 0.4564, 0.2079, 0.3408], ["O", "4e", 0.0364, 0.607, 0.7393], ["O", "4e", 0.0469, 0.1484, 0.0027], ["O", "4e", 0.1893, 0.5224, 0.4048], ["O", "4e", 0.2415, 0.053, 0.4761], ["O", "4e", 0.268, 0.5224, 0.6135], ["O", "4e", 0.2939, 0.1145, 0.2746], ["O", "4e", 0.3128, 0.1932, 0.8787], ["O", "4e", 0.3362, 0.0238, 0.7527], ["O", "4e", 0.3942, 0.6446, 0.0658], ["O", "4e", 0.4049, 0.73, 0.7227], ["O", "4e", 0.4198, 0.5941, 0.8767]], "relaxed_in": "r²SCAN+U (U = 1 eV on uranium)", "starting_structure": "a calculated one from the Materials Project"}, "values": {"sites": {"Rb1": {"Vzz_1e21_V_per_m2": -4.66, "asymmetry": 0.09, "Vzz_axis": "at 17° to its shortest bond (to O)", "isotope": "87Rb", "quadrupole_coupling_size_MHz": 15.0, "highest_NQR_line_MHz": 7.54}, "Rb2": {"Vzz_1e21_V_per_m2": -7.4, "asymmetry": 0.46, "Vzz_axis": "at 17° to its shortest bond (to O)", "isotope": "87Rb", "quadrupole_coupling_size_MHz": 23.9, "highest_NQR_line_MHz": 12.3}, "Rb3": {"Vzz_1e21_V_per_m2": 2.36, "asymmetry": 0.67, "Vzz_axis": "at 55° to its shortest bond (to O)", "isotope": "87Rb", "quadrupole_coupling_size_MHz": 7.62, "highest_NQR_line_MHz": 4.09}, "U1": {"Vzz_1e21_V_per_m2": null}, "U2": {"Vzz_1e21_V_per_m2": null}, "U3": {"Vzz_1e21_V_per_m2": null}, "Ge1": {"Vzz_1e21_V_per_m2": 4.65, "asymmetry": 0.7, "isotope": "73Ge", "quadrupole_coupling_size_MHz": 22.1, "highest_NQR_line_MHz": 3.52}, "Ge2": {"Vzz_1e21_V_per_m2": 4.1, "asymmetry": 0.45, "isotope": "73Ge", "quadrupole_coupling_size_MHz": 19.4, "highest_NQR_line_MHz": 3.19}, "O1": {"Vzz_1e21_V_per_m2": 8.32, "asymmetry": 0.14, "isotope": "17O", "quadrupole_coupling_size_MHz": 5.15, "highest_NQR_line_MHz": 1.54}, "O2": {"Vzz_1e21_V_per_m2": 2.23, "asymmetry": 0.09, "isotope": "17O", "quadrupole_coupling_size_MHz": 1.38, "highest_NQR_line_MHz": 0.414}, "O3": {"Vzz_1e21_V_per_m2": 8.69, "asymmetry": 0.16, "isotope": "17O", "quadrupole_coupling_size_MHz": 5.38, "highest_NQR_line_MHz": 1.61}, "O4": {"Vzz_1e21_V_per_m2": 2.3, "asymmetry": 0.29, "isotope": "17O", "quadrupole_coupling_size_MHz": 1.42, "highest_NQR_line_MHz": 0.42}, "O5": {"Vzz_1e21_V_per_m2": -2.26, "asymmetry": 0.78, "isotope": "17O", "quadrupole_coupling_size_MHz": 1.4, "highest_NQR_line_MHz": 0.383}, "O6": {"Vzz_1e21_V_per_m2": 8.54, "asymmetry": 0.21, "isotope": "17O", "quadrupole_coupling_size_MHz": 5.29, "highest_NQR_line_MHz": 1.57}, "O7": {"Vzz_1e21_V_per_m2": 10.9, "asymmetry": 0.56, "isotope": "17O", "quadrupole_coupling_size_MHz": 6.73, "highest_NQR_line_MHz": 1.92}, "O8": {"Vzz_1e21_V_per_m2": 8.64, "asymmetry": 0.14, "isotope": "17O", "quadrupole_coupling_size_MHz": 5.35, "highest_NQR_line_MHz": 1.6}, "O9": {"Vzz_1e21_V_per_m2": 8.47, "asymmetry": 0.19, "isotope": "17O", "quadrupole_coupling_size_MHz": 5.24, "highest_NQR_line_MHz": 1.56}, "O10": {"Vzz_1e21_V_per_m2": 8.61, "asymmetry": 0.16, "isotope": "17O", "quadrupole_coupling_size_MHz": 5.33, "highest_NQR_line_MHz": 1.59}, "O11": {"Vzz_1e21_V_per_m2": -2.23, "asymmetry": 0.81, "isotope": "17O", "quadrupole_coupling_size_MHz": 1.38, "highest_NQR_line_MHz": 0.377}}}, "ground_state": {"method": "r²SCAN+U", "program": "dft", "energy_above_hull_meV_per_atom": 0, "magnetic_order": "ferromagnetic", "kind_of_order_is_decided_in_this_method": false}, "notes_on_the_results": {"notes": ["In 10²¹ V/m², Vzz comes out as +68.0 (asymmetry 0.16) at U1, +61.5 (asymmetry 0.20) at U2 and +12.4 (asymmetry 0.57) at U3. That isn't given as a value, since the f shell may be partly filled, and this calculation can't be relied on for which of its orbitals are filled.", "Where the asymmetry is near 1, Vzz's sign and axis say little.", "The remaining notes are on the crystal's structure and ground state.", "The magnetic order is undecided, since the lowest states are too close to rank with confidence.", "The electrons with a U may settle in several states, and this is the lowest that a search found in this cell.", "The ground state's band edges weren't searched for again with spin–orbit coupling, so its gap with that may be too wide."]}, "run_times": {"this_property": ["r²SCAN+U single point with electric field gradients (72 atoms, 36 k-points, spin-polarised): 3.8 min on 16 vCPUs (Intel Xeon)."]}}